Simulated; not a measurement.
{"formula": "MgWO4", "space_group": "P2/c", "property": "the band gap in the modified Becke–Johnson potential, a semilocal stand-in for a hybrid", "method": {"name": "the mBJ potential, starting from the crystal as relaxed in r²SCAN", "program": "VASP 6.6.1", "run_in": "mBJ", "in_general": "Tran and Blaha's potential (2009) is made for gaps. It is self-consistent on the ground state's structure and magnetic order, without spin–orbit coupling. In our tests against measured gaps, it erred by 0.2 eV without bias for 29 common s–p semiconductors, where r²SCAN was 0.55 too low. mBJ averaged 0.7 too low for wide-gap insulators, 0.4 for empty d shells and 1.3 for copper(I). Open d shells can be far off. VASP gives the potential and its levels, and our own scripts find the band edges.", "caveats": ["The authors of mBJ fitted its two parameters to the measured band gaps of 23 solids, and this crystal may have been among them."]}, "structure": {"cell": {"a": 4.685, "b": 5.687, "c": 4.923, "beta": 90.5}, "sites": [["Mg", "2e", 0, 0.1712, 0.25], ["W", "2f", 0.5, 0.6827, 0.25], ["O", "4g", 0.243, 0.1229, 0.5995], ["O", "4g", 0.284, 0.3925, 0.0634]], "relaxed_in": "r²SCAN", "starting_structure": "a measured one from the Crystallography Open Database"}, "values": {"band_gap_in_mBJ_in_eV": 4.53, "excess_of_the_least_direct_gap_over_the_band_gap_in_mBJ_in_eV": 0.1}, "notes_on_the_results": {"notes": ["Band gap in mBJ, by VASP, on the structure that r²SCAN gave: 4.53 eV, indirect, from a point near k = (0.3, 0.03, −0.27) to the zone-boundary point k = (0, 0.5, 0). The least direct gap is 4.63 eV, at the zone-boundary point k = (0, 0.5, 0). Here k is in the reciprocal axes of the conventional cell.", "The potential's strength c, which follows from the cell's mean of |∇ρ|/ρ, is 1.45. Becke and Johnson's own potential has c = 1.", "Band gap in r²SCAN itself, by our DFT code in the ground state: 3.80 eV, indirect, from the zone-boundary point k = (0.5, 0, 0) to the zone-boundary point k = (0, 0.5, 0)."]}, "run_times": {"this_calculation": ["VASP, mBJ ground state and band-edge search (12 atoms, 72 k-points): 3.5 min on 16 vCPUs (Intel Xeon)."]}}